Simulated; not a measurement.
{"formula": "Hf3Co2Rh", "space_group": "Cmmm", "property": "plasma frequency and Fermi velocity", "method": {"name": "r²SCAN", "program": "The DFT code and BoltzTraP2 26.3.1", "known_error": "In our tests on 28 metals, its plasma frequencies missed the measured ones by 13% in the median and were mostly too high, most of all in the magnets Fe and FeSn, at 1.7 and 2.6 times the measured."}, "notes": ["BoltzTraP2 interpolated the bands from 342 irreducible k-points. The sums over the Fermi surface are at 300 K, without spin–orbit coupling. The plasma frequency is Drude's, unscreened. All electrons are taken to have one mean free path λ, which isn't calculated. Correlations that make electrons heavier are left out.", "These are the figures of the magnetic order that is given, and can change much with that order.", "The remaining notes are on the crystal's structure and ground state.", "r²SCAN puts the magnetic metals Cr, Fe and Co too low in energy beside many of their compounds, so one that has been made can seem unstable, most of all where that element is among its competing phases.", "r²SCAN can give a metal moments that are too large, or that the real one lacks, and can choose the wrong order."], "values": {"plasma_frequency_eV": 4.26, "rms_fermi_velocity_1e5_m_per_s": 4.86, "resistivity_times_mean_free_path_1e-16_ohm_m2": 13.7, "lowest_plasma_frequency_eV": 3.46, "highest_plasma_frequency_eV": 5.07, "resistivity_times_mean_free_path_along_best_axis_1e-16_ohm_m2": 10.1, "resistivity_times_mean_free_path_along_worst_axis_1e-16_ohm_m2": 20.6, "spin_polarisation_of_current_percent": 33}, "structure": {"cell": {"a": 4.513, "b": 13.558, "c": 3.223}, "sites": [["Hf", "2a", 0, 0, 0], ["Hf", "4i", 0, 0.3298, 0], ["Co", "4j", 0, 0.1657, 0.5], ["Rh", "2c", 0.5, 0, 0.5]], "relaxed_in": "r²SCAN", "starting_structure": "a calculated one from the Alexandria database"}, "ground_state": {"method": "r²SCAN", "program": "dft", "energy_above_hull_meV_per_atom": 18, "magnetic_order": "ferromagnetic"}, "notes_on_the_results": {"notes": ["The plasma frequency is 5.07 eV along c, 4.11 along a and 3.46 along b, with a root mean square of 4.26.", "The resistivity times λ is 10.1 × 10⁻¹⁶ Ω m² along c, 14.3 along a and 20.6 along b, with a harmonic mean of 13.7.", "The mean plasma frequency is 3.47 eV for the majority spin and 2.48 eV for the minority spin, which add in squares. In these sums the two spins have 0.37 and 0.11 states per eV and atom, with root-mean-square velocities of 4.52 and 5.85 × 10⁵ m/s. With one relaxation time, the current's spin polarisation is 33%, in favour of the majority spin."]}, "run_times": {"this_property": ["r²SCAN single point with band energies, 3 runs (6 atoms, 864 k-points, spin-polarised): from 11 s (bands at 136 k-points) to 28 s (bands at 320 k-points) on 16 vCPUs, summing to 53 s.", "BoltzTraP2, band interpolation and Boltzmann transport, 2 runs (6 atoms, 10 bands): 8 s (342 irreducible k-points) and 9 s (136 irreducible k-points) on 4 vCPUs (Intel Xeon).", "Together these used 15 vCPU-minutes."]}}